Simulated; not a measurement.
{"formula": "Ti2Co5GaB2", "space_group": "P4/mbm", "property": "plasma frequency and Fermi velocity", "method": {"name": "r²SCAN", "program": "The DFT code and BoltzTraP2 26.3.1", "known_error": "In our tests on 28 metals, its plasma frequencies missed the measured ones by 13% in the median and were mostly too high, most of all in the magnets Fe and FeSn, at 1.7 and 2.6 times the measured."}, "notes": ["BoltzTraP2 interpolated the bands from 270 irreducible k-points. The sums over the Fermi surface are at 300 K, without spin–orbit coupling. The plasma frequency is Drude's, unscreened. All electrons are taken to have one mean free path λ, which isn't calculated. Correlations that make electrons heavier are left out.", "These are the figures of the magnetic order that is given, and can change much with that order.", "The remaining notes are on the crystal's structure and ground state.", "r²SCAN puts the magnetic metals Cr, Fe and Co too low in energy beside many of their compounds, so one that has been made can seem unstable, most of all where that element is among its competing phases.", "r²SCAN can give a metal moments that are too large, or that the real one lacks, and can choose the wrong order."], "structure": {"cell": {"a": 8.467, "c": 2.913}, "sites": [["Ti", "4g", 0.1754, 0.6754, 0], ["Co", "2c", 0, 0.5, 0.5], ["Co", "8j", 0.0701, 0.2203, 0.5], ["Ga", "2a", 0, 0, 0], ["B", "4g", 0.3791, 0.8791, 0]], "relaxed_in": "r²SCAN", "starting_structure": "a calculated one from the Alexandria database"}, "values": {"plasma_frequency_eV": 2.79, "rms_fermi_velocity_1e5_m_per_s": 2.77, "resistivity_times_mean_free_path_1e-16_ohm_m2": 19.7, "lowest_plasma_frequency_eV": 1.6, "highest_plasma_frequency_eV": 4.28, "resistivity_times_mean_free_path_along_best_axis_1e-16_ohm_m2": 9.46, "resistivity_times_mean_free_path_along_worst_axis_1e-16_ohm_m2": 42.6, "spin_polarisation_of_current_percent": 64}, "ground_state": {"method": "r²SCAN", "program": "dft", "energy_above_hull_meV_per_atom": 51, "magnetic_order": "ferromagnetic"}, "notes_on_the_results": {"notes": ["The plasma frequency is 1.60 eV in the ab plane and 4.28 along c, with a root mean square of 2.79.", "The resistivity times λ is 42.6 × 10⁻¹⁶ Ω m² in the ab plane and 9.46 along c, with a harmonic mean of 19.7.", "The mean plasma frequency is 2.53 eV for the majority spin and 1.18 eV for the minority spin, which add in squares. In these sums the two spins have 0.35 and 0.06 states per eV and atom, with root-mean-square velocities of 2.72 and 3.09 × 10⁵ m/s. With one relaxation time, the current's spin polarisation is 64%, in favour of the majority spin."]}, "run_times": {"this_property": ["r²SCAN single point with band energies, 5 runs (20 atoms, 500 k-points, spin-polarised): from 35 s (bands at 54 k-points) to 87 s (bands at 320 k-points) on 16 vCPUs, summing to 5.2 min.", "BoltzTraP2, band interpolation and Boltzmann transport, 3 runs (20 atoms): from 5 s (25 bands, 54 irreducible k-points) to 7 s (26 bands, 270 irreducible k-points) on 4 vCPUs (AMD EPYC), summing to 17 s.", "Together these used 84 vCPU-minutes."]}}